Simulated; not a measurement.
{"step": "ScCp3* → ScCp2* + (Cp)*", "abbreviations": {"Cp": "cyclopentadienyl, C5H5"}, "face": "Al₃Sc(111)", "about": "Part of a network of reactions for the thermal atomic layer deposition of Al3Sc on itself. The slab was cut from the crystal at rev-vdW-DF2's lattice (a = 4.094 Å), and is 7.3 Å thick, with its lowest 50% of atoms held and Al and Sc outermost. In rev-vdW-DF2 it had the lowest surface energy of 9 endings of 5 low-index faces that aren't polar, each in its smallest cell, at chemical potentials midway between those of the film's equilibria with its two neighbouring solids. In rev-vdW-DF2's tests of this slab with Cl, CO and an adatom, a finer k-mesh than the energies' moved an energy of adsorption by up to 0.03 eV (2.3%), a wider cell (where the site was the same) by 0.04 eV (2.8%), and more held layers by 0.11 eV (7.6%), where the percentages are of those energies' mean size.", "method": "Plane-wave PAW DFT in our DFT code. rev-vdW-DF2 made the structures and vibrations, from starts that learned potentials proposed, and r²SCAN+rVV10, optB88-vdW and RPBE are single points on those structures. optB88-vdW is close kin to rev-vdW-DF2, so their agreement shows little, and RPBE has no dispersion, so it binds large fragments too weakly. A star marks what is adsorbed. Each fragment is alone in its cell on a clean face, where a film that grows is crowded and rough. Energies are electronic, with no zero-point energy unless they say so. The slab is Al84Sc28, with its lowest 56 atoms held, in a cell of 2.03 nm² by 27.5 Å, with a dipole correction. Its k-mesh is 2×2 shifted for structures and 2×2 shifted for energies, which are extrapolated from a Gaussian smearing of 0.2 eV. Each energy had a search for lower electronic states. rev-vdW-DF2's also tested for a magnet, and the other methods have spin only where it found one. Wavenumbers are with the slab held still, so by the reduced mass the stretch of a bond to one of its atoms is too low, by up to about half where that atom is much the lighter. Reactants and products are each at their lowest found, and apart, from runs that aren't among those timed here. For a metal complex that any cycle doses, a whole silane, H2, O2, O3 and N2O, that is only among the forms in which it lands from the gas. Free molecules and solids were relaxed in rev-vdW-DF2 too, in cells and meshes of their own, and each method has one cutoff for them and the slab. Atoms count as bonded within 1.22 times the sum of their covalent radii plus 0.1 Å, and hollows of different stacking aren't told apart.", "search": "The learned potential PET-MAD began 32 scans, and refined the lowest, which it also tried at 24 other places. Another learned potential climbed from 32 copies of the lowest tops. DFT tried 4 of the lowest paths, and a lower one may exist. Moves between sites and conformers are taken to be faster than the step. One calculator jumped between all these structures, which is the likely cause of any warning on its trajectory's energy.", "known_errors": ["Against 15 barriers of small molecules on Ru, Rh, Ir and NiAl, derived from measurements (three are those of functionals that match molecular beams, one of them RPBE), the mean absolute error was 0.41 eV (46% of the mean size) in rev-vdW-DF2, 0.50 (55%) in r²SCAN+rVV10, 0.35 (39%) in optB88-vdW and 0.16 (18%) in RPBE. On average rev-vdW-DF2 put the 7 from the gas 0.56 eV (77%) too low, the 5 splittings on the surface 0.29 eV (31%) too low and the 3 recombinations 0.28 eV (22%) too high. In rev-vdW-DF2, 29 differences between them of over 0.2 eV (0.87 on average) were 58% off, and 86% had the right sign. So rev-vdW-DF2 missed our pass mark (0.2 eV and 25%, with differences under 50% off and 85% right in sign). RPBE met it. Trends between faces are barely tested. No measured case had a halogen, a precursor or a large ligand, or was on Mo or a silicide.", "In all 26 whole reactions that were checked against tabulated enthalpies (of metal halides, carbonyls and RuO₄), all four methods put the way from the gaseous precursor to the film too far uphill, by a mean 1.6 to 1.9 eV a molecule (47% to 57% of the mean size). Their spread doesn't show this error, and how it's shared among the steps is unknown.", "A random 162 steps were searched again on PET-MAD alone, about three times as hard and from another seed. In rev-vdW-DF2 its top was over 0.1 eV lower (about 14% of a typical barrier) in 24, and that much higher in 11. Only 10 of the lower ones were converged saddles that lead to the products, and those were at most 0.5 eV lower.", "As a test of the program alone, VASP made r²SCAN+rVV10 single points on the same structures for 1099 steps of smaller fragments without spin. Its barriers differed from our DFT code's by a mean 0.004 eV (0.6% of their mean size), and by at most 0.03."], "outcome": "On the lowest proposed path DFT found no saddle, and its start relaxed straight to the products. The top is no stationary point: DFT relaxed it with its reacting coordinates held where PET-MAD's path was highest, and with springs on any other bond within the adsorbate that was about to part. Its distances from the slab were held too, as a first relaxation slid away from that point or was otherwise unsound.", "top_above_the_reactants_eV": {"rev-vdW-DF2": 0.22, "r²SCAN+rVV10": 0.27, "optB88-vdW": 0.2, "RPBE": 0.48, "range": "0.28 eV, 96% of their mean size (0.07 eV without RPBE)"}, "top_above_the_free_molecule_eV": {"rev-vdW-DF2": -1.25, "r²SCAN+rVV10": -1.21, "optB88-vdW": -1.31, "RPBE": 0.26, "range": "1.57 eV, 156% of their mean size (0.10 eV without RPBE)", "signs": "differ, but only by RPBE's"}, "reaction_energy_eV": {"rev-vdW-DF2": -0.88, "r²SCAN+rVV10": -0.83, "optB88-vdW": -0.79, "RPBE": -0.26, "range": "0.62 eV, 90% of their mean size (0.09 eV without RPBE)", "signs": "agree"}, "rates": {"about": "By transition-state theory, at kT/h over the highest in free energy of the top and the two sides, with no tunnelling, diffusion or count of equivalent paths. Where two fragments meet, a constant is per site, and is to be multiplied by both coverages. The adsorbate's atoms vibrate harmonically on a rigid slab, with imaginary modes and those under 50 cm⁻¹ raised to that, which understates the entropy of what is loosely bound.", "°C": [200, 300, 400], "forward": {"rev-vdW-DF2_zero_point_change_to_the_top_eV": -0.03, "rev-vdW-DF2_prefactor_over_the_top_at_300_°C_per_s": "2.9e+12", "log10_rate_constant_per_s": {"rev-vdW-DF2": [10.4, 10.7, 11.0], "r²SCAN+rVV10": [9.9, 10.4, 10.7], "optB88-vdW": [10.6, 10.9, 11.2], "RPBE": [7.6, 8.5, 9.1], "range": [3.0, 2.4, 2.1], "range_without_RPBE": [0.7, 0.5, 0.5]}}, "backward": {"rev-vdW-DF2_zero_point_change_to_the_top_eV": 0.01, "rev-vdW-DF2_prefactor_over_the_top_at_300_°C_per_s": "3.2e+12", "log10_rate_constant_per_s": {"rev-vdW-DF2": [0.6, 2.7, 4.1], "r²SCAN+rVV10": [0.7, 2.7, 4.2], "optB88-vdW": [1.8, 3.7, 5.0], "RPBE": [4.4, 5.8, 6.8], "range": [3.8, 3.1, 2.7], "range_without_RPBE": [1.2, 1.0, 0.9]}}, "from_the_gas": {"about": "Of an ideal gas that is trapped at every collision, and then either leaves or takes this step, on 15 sites a nm².", "collisions_per_site_and_s_at_10_Pa": [5200.0, 4700.0, 4400.0], "log10_chance_per_collision": {"rev-vdW-DF2": [0.0, 0.0, 0.0], "r²SCAN+rVV10": [0.0, 0.0, 0.0], "optB88-vdW": [0.0, 0.0, 0.0], "RPBE": [-8.2, -7.6, -7.2], "range": [8.2, 7.6, 7.2], "range_without_RPBE": [0.0, 0.0, 0.0]}}}, "in_rev-vdW-DF2": {"apart": {"ScCp3*": "C to 1 Sc (×5)", "ScCp2*": "Sc to 3 Al and 1 Sc; C to 1 Sc (×5)", "(Cp)*": "C to 1 Sc (×5)"}, "along_the_path": {"top": {"eV_against_the_top_on_the_structures_mesh": 0.0, "parting_Sc1–C14_Å": 2.57, "bonded": "C to 1 Sc (×5)"}, "after": {"eV_against_the_top_on_the_structures_mesh": -0.78, "parting_Sc1–C14_Å": 4.74, "bonded": "Sc to 2 Al and 1 Sc; C to 1 Sc (×6); H to 1 Sc"}}, "at_the_top": {"bonds_to_the_slab_Å": {"C12–Sc(s)": [2.6], "C14–Sc(s)": [2.63], "C16–Sc(s)": [2.58], "C18–Sc(s)": [2.61], "C20–Sc(s)": [2.62]}, "own_bonds_Å": {"Sc1–C2": 2.45, "Sc1–C4": 2.46, "C2–C4": 1.42, "Sc1–C6": 2.47, "C4–C6": 1.42, "Sc1–C8": 2.46, "C6–C8": 1.42, "Sc1–C10": 2.44, "C2–C10": 1.42, "C8–C10": 1.42, "Sc1–C14": 2.57, "C12–C14": 1.44, "Sc1–H15": 2.23, "C14–C16": 1.44, "C16–C18": 1.42, "C12–C20": 1.41, "C18–C20": 1.42, "Sc1–C22": 2.46, "Sc1–C24": 2.48, "C22–C24": 1.42, "Sc1–C26": 2.47, "C24–C26": 1.42, "Sc1–C28": 2.44, "C26–C28": 1.42, "Sc1–C30": 2.43, "C22–C30": 1.42, "C28–C30": 1.42}, "bader_charge_e": -0.26, "bader_charges_e": {"Sc1": 1.66, "C2": -0.14, "C4": -0.17, "C6": -0.17, "C8": -0.15, "C10": -0.17, "C12": -0.15, "C14": -0.31, "C16": -0.17, "C18": -0.13, "C20": -0.13, "C22": -0.14, "C24": -0.17, "C26": -0.15, "C28": -0.16, "C30": -0.16}, "work_function_eV": {"clean": 4.43, "with_it": 3.52}, "d_band_centre_of_the_bonded_atoms_when_clean_eV": 1.96, "largest_move_of_a_slab_atom_Å": 0.53, "wavenumbers_cm-1": "17i 30 46 51 60 67 70 73 98 118 121 158 174 235 238 241 254 264 301 338 405 582 588 590 598 599 603 690 740 763 767 768 775 780 793 803 819 823 824 830 834 836 857 866 869 873 882 909 949 1000 1005 1007 1013 1017 1041 1047 1051 1054 1061 1064 1097 1122 1125 1222 1247 1252 1313 1335 1354 1357 1359 1365 1398 1408 1423 1424 1428 1431 2804 3050 3053 3107 3110 3119 3124 3124 3125 3135 3136 3139 3143 3149 3153", "structure_Å": "Sc1 0.00 0.00 3.92; C2 -1.83 1.18 5.05; H3 -1.65 2.13 5.54; C4 -2.24 1.01 3.70; H5 -2.40 1.79 2.97; C6 -2.40 -0.39 3.47; H7 -2.69 -0.86 2.53; C8 -2.08 -1.07 4.67; H9 -2.10 -2.15 4.81; C10 -1.72 -0.11 5.64; H11 -1.44 -0.31 6.67; C12 1.78 -2.73 2.63; H13 2.75 -2.24 2.69; C14 0.51 -2.08 2.50; H15 0.37 -1.09 2.01; C16 -0.50 -3.11 2.49; H17 -1.58 -2.96 2.43; C18 0.15 -4.35 2.71; H19 -0.35 -5.31 2.83; C20 1.55 -4.12 2.79; H21 2.31 -4.87 2.98; C22 1.12 2.11 4.51; H23 0.54 3.00 4.71; C24 1.64 1.73 3.25; H25 1.51 2.34 2.35; C26 2.36 0.52 3.41; H27 2.89 -0.01 2.62; C28 2.29 0.14 4.77; H29 2.73 -0.75 5.21; C30 1.52 1.12 5.45; H31 1.28 1.12 6.52; Sc(s) 0.87 -3.53 0.33"}}, "notes": ["ScCp3* is taken as it lands from the gas, with no full bond from its Sc to the slab. A form with one may be much lower, and may be the one in which it lands on another face.", "Whatever has over nine atoms other than H is in a wider cell than the rest. Each energy is taken against its own cell's clean slab."], "run_times": ["a search for a fragment's poses with the learned potential PET-MAD (143 atoms): 1,975 s on 16 vCPUs (AMD EPYC).", "a search for a step's saddles with the learned potential PET-MAD (143 atoms): 3,047 s on 16 vCPUs (AMD EPYC).", "rev-vdW-DF2 search for a saddle and its ends in our DFT code, with the learned potential PET-MAD choosing the steps, 2 runs (143 atoms): 405 to 2,703 s each on 16 vCPUs (AMD EPYC).", "rev-vdW-DF2 relaxation of a slab in our DFT code (112 atoms): 53 s on 16 vCPUs (AMD EPYC).", "rev-vdW-DF2 single point on a slab in our DFT code, with a search for lower electronic states, 3 runs (112 to 143 atoms): 47 to 533 s each on 16 vCPUs (AMD EPYC, Intel Xeon).", "r²SCAN+rVV10 single point on a slab in our DFT code, with a search for lower electronic states, 2 runs (112 to 143 atoms): 153 to 194 s each on 16 vCPUs (AMD EPYC, Intel Xeon).", "optB88-vdW single point on a slab in our DFT code, with a search for lower electronic states, 2 runs (112 to 143 atoms): 37 to 76 s each on 16 vCPUs (AMD EPYC, Intel Xeon).", "RPBE single point on a slab in our DFT code, with a search for lower electronic states, 2 runs (112 to 143 atoms): 37 to 54 s each on 16 vCPUs (AMD EPYC, Intel Xeon).", "searches for saddles and their ends with a learned potential, and not DFT (143 atoms): 25 s on one shared H100.", "rev-vdW-DF2 relaxation of a held top in our DFT code, with the learned potential PET-MAD choosing the steps (143 atoms): 122 s on 16 vCPUs (AMD EPYC).", "rev-vdW-DF2 force constants of an adsorbate by finite differences in our DFT code, 6 runs (143 atoms): 1,751 to 3,315 s each on 16 vCPUs (Intel Xeon)."]}